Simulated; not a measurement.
{"formula": "CsCeTeS", "space_group": "P-6m2", "property": "effective masses", "method": {"name": "r²SCAN+rVV10 without spin–orbit coupling or phonons, as the bare bands' conductivity masses, averaged over each edge's carriers at 300 K", "program": "The DFT code and BoltzTraP2 26.3.1"}, "notes": ["A carrier's mass is the harmonic mean over directions.", "The distance to the next band is the least at one k-point, among the states within 0.1 eV of the edge.", "The masses are averaged over magnetic domains.", "Spin–orbit coupling on its heavy atoms can change the masses markedly.", "Spin–orbit coupling splits a degenerate valence top, and can make the holes' density-of-states mass lighter.", "The moments are held in their order, which a real crystal may have lost at 300 K. Another order, even of nearly the same energy, can halve or double a heavy mass.", "Values are capped at 50 mₑ. A heavier mass is only rough, and the interpolation's noise can make it far too light.", "The remaining notes are on the crystal's structure and ground state.", "r²SCAN leaves the 4f electron of trivalent Ce at the Fermi level, which can make an insulator a metal. A partly filled 4f shell has several states in r²SCAN, and a calculation can end in one that is up to 0.1 eV per atom above the lowest.", "r²SCAN+rVV10 can choose the wrong magnetic order, or give one to a crystal that really has none."], "caution": "Some of these results are doubtful; see the notes after them.", "structure": {"cell": {"a": 4.443, "c": 16.952}, "sites": [["Cs", "1a", 0, 0, 0], ["Cs", "1d", "1/3", "2/3", 0.5], ["Ce", "2i", "2/3", "1/3", 0.2277], ["Te", "2g", 0, 0, 0.3387], ["S", "2h", "1/3", "2/3", 0.1456]], "relaxed_in": "r²SCAN+rVV10", "starting_structure": "a calculated one from the Open Quantum Materials Database"}, "values": {"electron_mass_mₑ": 5.1, "electron_masses_by_direction_mₑ": {"in the ab plane": 5.2, "along c": 4.8}, "electron_density_of_states_mass_mₑ": 5.1, "effective_density_of_conduction_states_at_300_K_per_cm3": 2.8e+20, "distance_to_the_next_conduction_band_of_its_spin_eV": 0.0, "hole_mass_mₑ": "over 50", "hole_masses_by_direction_mₑ": {"in the ab plane": "over 50", "along c": "over 50"}, "hole_density_of_states_mass_mₑ": 26, "effective_density_of_valence_states_at_300_K_per_cm3": 3.2e+21, "distance_to_the_next_valence_band_of_its_spin_eV": 0.0}, "ground_state": {"method": "r²SCAN+rVV10", "program": "dft", "energy_above_hull_meV_per_atom": 27, "magnetic_order": "antiferromagnetic", "kind_of_order_is_decided_in_this_method": false}, "notes_on_the_results": {"notes": ["Holes: 74 mₑ in the ab plane and 16000 along c, with a harmonic mean of 110. Their density-of-states mass, with all bands and valleys, is 25.5 mₑ. Two bands of one spin meet at the edge, to within 5 meV.", "The gap of these bands, 0.92 eV, is well under HSE06's, 2.26, so their edges may be other states than the real ones, or have other shapes.", "The conduction band may be cerium's 4f, which r²SCAN misplaces.", "The magnetic cell is twice as large as the crystal's primitive cell. That folds the bands, so the next band can be the same one, brought from another wavevector.", "The remaining notes are on the crystal's structure and ground state.", "The magnetic order is undecided, since the states that were compared may fill their orbitals differently.", "Beside the open 4f shell of trivalent Ce, the gap in r²SCAN+rVV10 usually opens at the 4f levels, and one of this size was typically a third of HSE06's in our tests."], "on_the_method": {"known_error": "We have no test on magnets or on bands as narrow as its electrons' and holes', whose masses depend strongly on the functional, and whose real carriers often hop as small polarons."}}, "run_times": {"this_property": ["r²SCAN+rVV10 single point with band energies, 5 runs (16 atoms, 80 k-points, spin-polarised): from 2.7 min (bands at 27 k-points) to 14 min (bands at 320 k-points) on 16 vCPUs (Intel Xeon), summing to 40 min.", "BoltzTraP2, band interpolation and Boltzmann transport (16 atoms, 24 bands, 286 irreducible k-points): 7 s on 4 vCPUs (Intel Xeon).", "Together these used 11 vCPU-hours."]}}